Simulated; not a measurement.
{"formula": "Ba2B10O17", "space_group": "P-1", "property": "large polarons", "method": {"name": "r²SCAN, by Fröhlich's model and Feynman's solution of it, from the band masses, the Born charges and the vibrations at Γ", "program": "dft", "known_error": "In our tests on six simple semiconductors and halides, the electrons' coupling lay within 20% of the value that follows from measurements in five (listed by Devreese, arXiv:cond-mat/0004497) and was half of it in CuCl (whose measured phonon we took from memory), and holes, edges of d or f bands and compounds of Pb, Bi or Po weren't tested."}, "notes": ["Masses are in electron masses, at the polar phonons' energy from each band edge, and α is the Fröhlich coupling. The model leaves out short-range forces, which can trap a carrier whatever its α.", "Here k is in the reciprocal vectors of the cell that is given.", "The remaining notes are on the crystal's structure and ground state.", "The gap in r²SCAN is typically 20 to 30% too narrow, by our tests."], "structure": {"cell": {"a": 6.732, "b": 9.926, "c": 10.116, "alpha": 76.09, "beta": 82.74, "gamma": 72.88}, "sites": [["Ba", "2i", 0.2279, 0.4775, 0.2097], ["Ba", "2i", 0.2477, 0.0219, 0.278], ["B", "2i", 0.0142, 0.7686, 0.4742], ["B", "2i", 0.1356, 0.2497, 0.9798], ["B", "2i", 0.2164, 0.7069, 0.8839], ["B", "2i", 0.2365, 0.5045, 0.5308], ["B", "2i", 0.247, 0.1071, 0.6979], ["B", "2i", 0.2698, 0.9905, 0.9532], ["B", "2i", 0.2727, 0.7991, 0.6299], ["B", "2i", 0.3008, 0.3894, 0.7828], ["B", "2i", 0.3577, 0.2436, 0.4765], ["B", "2i", 0.5038, 0.729, 0.0108], ["O", "2i", 0.0509, 0.1337, 0.6602], ["O", "2i", 0.0706, 0.6654, 0.9774], ["O", "2i", 0.1343, 0.0976, 0.0087], ["O", "2i", 0.121, 0.6242, 0.4482], ["O", "2i", 0.1603, 0.3117, 0.8327], ["O", "2i", 0.1564, 0.7767, 0.7538], ["O", "2i", 0.1668, 0.2311, 0.4301], ["O", "2i", 0.1674, 0.8293, 0.5153], ["O", "2i", 0.2491, 0.498, 0.6675], ["O", "2i", 0.2949, 0.2629, 0.0552], ["O", "2i", 0.3216, 0.0087, 0.8155], ["O", "2i", 0.3642, 0.8659, 0.0396], ["O", "2i", 0.3462, 0.3953, 0.4693], ["O", "2i", 0.3976, 0.1577, 0.6145], ["O", "2i", 0.4157, 0.6702, 0.9194], ["O", "2i", 0.4742, 0.8022, 0.6258], ["O", "2i", 0.469, 0.374, 0.8519]], "relaxed_in": "r²SCAN", "starting_structure": "a measured one from the Crystallography Open Database"}, "values": {"electron_frohlich_coupling": 3.11, "electron_polaron_binding_meV": 190, "electron_polaron_mass_m_e": 1.4, "hole_frohlich_coupling": 9.73, "hole_polaron_binding_meV": null, "hole_polaron_mass_m_e": null, "mean_longitudinal_polar_phonon_meV": 59}, "ground_state": {"method": "r²SCAN", "program": "dft", "energy_above_hull_meV_per_atom": 0, "magnetic_order": "none"}, "notes_on_the_results": {"notes": ["ε∞ is 2.70 and ε₀ is 6.77, and 1/ε∞ − 1/ε₀, as a mean over directions, is 0.222. The longitudinal polar modes that screen most lie between 14 and 182 meV. One mean stands for them only roughly.", "Electrons, at Γ: the conductivity mass is 0.71, and α uses ⟨√m⟩² = 0.64. Summed over the polar modes, α is 3.11, and with a mean phonon of 59 meV the length √(ħ/2mω) is 10.1 Å. The polaron is bound by 190 meV, and its mass is 1.4.", "Holes, at the zone-boundary point k = (0.5, 0, 0): the conductivity mass is 7.4, and α uses ⟨√m⟩² = 6.1. Summed over the polar modes, α is 9.73, and with a mean phonon of 58 meV the length √(ħ/2mω) is 3.3 Å. The polaron is bound by 749 meV, and its mass is 760. By direction and band, the masses run from about 3.3 to 11 or more, so one mass stands for them only roughly. The polaron's binding and mass count as no value, since so strongly coupled a carrier may well trap itself and hop, which a large polaron's model doesn't describe.", "Each band within 0.12 eV of an edge is calculated out to 0.4 Å⁻¹ from it, and interpolated smoothly between the calculated directions. The conductivity mass is from the carriers' mean squared speed in those bands, by Boltzmann's weights. Their kT is set to two fifths of the phonons' energy, so that a parabolic band's current would be carried at that energy.", "For the coupling and the range of masses, a band is taken as a parabola in each direction, which understates α and the polaron's mass where it flattens further out. Where it doesn't reach the phonons' energy, the parabola is fitted where it comes nearest to that, and is rough. In the coupling, a split-off band counts by its Boltzmann factor at 300 K, or is left out if it's over 0.04 eV away and flat in some direction. A polaron's mass is the conductivity mass times the factor that Feynman's whole solution gives for the ellipsoid that best fits its band."]}, "run_times": {"this_property": ["r²SCAN DFPT Γ-point phonons, permittivity and Born charges with their ground state (58 atoms, 18 k-points, further k-points of its own for the field's response): 3.4 min on 16 vCPUs (AMD EPYC).", "r²SCAN single point with band energies, 2 runs (58 atoms, 18 k-points, bands at 189 k-points): 80 to 91 s each on 16 vCPUs (AMD EPYC).", "Together these used 1.7 vCPU-hours."]}}